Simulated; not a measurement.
{"formula": "Sn3Ir2Se3", "space_group": "R-3", "property": "phonon spectrum", "method": {"name": "harmonic phonons by finite displacements in r²SCAN", "program": "The DFT code for the forces and phonopy 4.13 for the interpolation, with our own scripts for the force constants and sums", "known_error": "In our tests of r²SCAN on insulators without moments, the highest optical frequency at Γ, without any longitudinal shift, was typically 1.3% from the measured one (91 crystals) and the entropy at 298 K 1.2% (62), with nine in ten within about 6 and 4%, but one soft polar mode was 30% too low."}, "notes": ["The force constants are from frozen waves at 4 distinct wavevectors, on a superlattice that is at least 18 Å across.", "The LO–TO splitting is from Born charges and ε∞ found by perturbation theory with r²SCAN.", "The optical frequencies at Γ are without the shift of the longitudinal modes.", "The sums over the modes are given whether or not the crystal survives to each temperature, and leave out anharmonicity and thermal expansion.", "An instability between the calculated wavevectors could be missed, as could a weak one to a uniform strain.", "The Debye temperature is that of a Debye spectrum with the same mean frequency, and can lie far from the usual one, which rests on the sound waves.", "The dispersion's lines are in the reciprocal axes of the conventional cell, and run from Γ up to the wave that doubles the primitive cell. A point with * is interpolated, which is least sure for the lowest branches, and can make a real mode imaginary. At ζ = 0 the longitudinal modes have their shift for that direction. Only the lowest and the highest modes are listed, and … stands for the rest.", "Wavevectors q are in the reciprocal axes of the conventional cell.", "The values leave out spin–orbit coupling."], "structure": {"cell": {"a": 12.75, "c": 15.641}, "sites": [["Sn", "18f", 0.0103, 0.1716, 0.3395], ["Sn", "18f", 0.0608, 0.6049, 0.6068], ["Ir", "6c", 0, 0, 0.2463], ["Ir", "18f", 0.0004, 0.5002, 0.7549], ["Se", "18f", 0.0173, 0.1813, 0.8344], ["Se", "18f", 0.0523, 0.601, 0.1005]], "relaxed_in": "r²SCAN", "starting_structure": "a calculated one from the Materials Project"}, "values": {"has_imaginary_modes": false, "highest_frequency_cm-1": 252, "optical_frequencies_at_gamma_cm-1": [58, 58, 59, 74, 74, 75, 84, 86, 86, 88, 88, 88, 92, 94, 94, 98, 98, 98, 102, 102, 105, 109, 109, 116, 116, 116, 117, 117, 122, 122, 122, 122, 129, 142, 144, 144, 145, 145, 147, 150, 150, 155, 155, 155, 160, 160, 161, 161, 165, 165, 168, 174, 174, 176, 177, 179, 179, 189, 189, 191, 193, 193, 203, 205, 205, 205, 206, 207, 210, 210, 210, 210, 213, 215, 215, 215, 216, 216, 219, 219, 219, 221, 221, 225, 225, 226, 228, 232, 234, 234, 238, 238, 247], "highest_longitudinal_frequency_at_gamma_cm-1": 252, "frequencies_at_zone_boundary_cm-1": {"q = (1/2, 0, 1/2)": [42, 42, 43, 44, 68, 69, 73, 73, 77, 78, 81, 81, 85, 86, 88, 92, 93, 93, 97, 97, 102, 103, 108, 109, 109, 111, 114, 114, 115, 116, 118, 119, 121, 122, 127, 128, 141, 142, 144, 144, 149, 149, 152, 153, 155, 155, 156, 157, 159, 161, 161, 162, 165, 166, 172, 172, 174, 174, 177, 177, 191, 191, 197, 198, 199, 199, 201, 202, 206, 206, 208, 208, 209, 211, 213, 214, 215, 215, 216, 218, 218, 218, 220, 221, 221, 222, 223, 224, 226, 227, 229, 233, 236, 238, 243, 244], "q = (0, 1/2, 1)": [58, 58, 59, 60, 61, 62, 66, 67, 76, 78, 79, 82, 89, 89, 93, 93, 95, 95, 97, 100, 100, 101, 103, 106, 107, 110, 111, 113, 115, 116, 119, 119, 123, 126, 128, 132, 140, 141, 143, 143, 149, 149, 150, 152, 154, 155, 156, 156, 160, 160, 160, 161, 164, 166, 166, 168, 171, 173, 175, 175, 196, 196, 198, 198, 198, 199, 200, 203, 205, 206, 206, 210, 210, 212, 212, 213, 215, 216, 216, 216, 218, 219, 219, 220, 221, 222, 222, 223, 226, 226, 230, 233, 236, 240, 242, 242], "q = (0, 0, 3/2)": [63, 63, 63, 63, 71, 71, 71, 72, 72, 73, 80, 81, 84, 84, 85, 85, 94, 98, 98, 103, 103, 103, 108, 109, 112, 112, 112, 112, 113, 120, 120, 120, 122, 124, 124, 124, 142, 143, 144, 144, 145, 145, 150, 150, 153, 153, 155, 155, 155, 158, 158, 164, 164, 167, 167, 168, 170, 170, 170, 176, 196, 196, 198, 198, 200, 200, 202, 202, 204, 208, 209, 209, 209, 213, 213, 213, 213, 215, 216, 216, 217, 217, 218, 220, 221, 221, 223, 223, 224, 228, 232, 232, 234, 239, 239, 243]}, "dispersion_cm-1": {"(ζ, 0, 0)": {"ζ = 0": [0, 0, 0, 58, 58, 59, 74, 74, 75, 84, 86, 86, 88, 88, 89, 92, 94, 94, 98, 98, 98, "…", 232, 234, 234, 238, 238, 247], "ζ = 3/4*": [52, 53, 56, 57, 66, 69, 72, 72, 75, 76, 79, 81, 84, 87, 88, "…", 233, 236, 238, 240, 245], "ζ = 3/2": [58, 58, 59, 60, 61, 62, 66, 67, 76, 78, 79, 82, 89, 89, 93, "…", 230, 233, 236, 240, 242, 242]}, "(ζ, ζ, 0)": {"ζ = 0": [0, 0, 0, 58, 58, 59, 74, 74, 75, 84, 86, 86, 88, 88, 89, 92, 94, 94, 98, 98, 98, "…", 232, 234, 234, 238, 238, 247], "ζ = 1/3*": [41, 47, 59, 62, 62, 66, 70, 72, 73, 77, 78, 82, 83, 87, 90, "…", 234, 235, 241, 241, 243], "ζ = 1/2": [58, 58, 59, 60, 61, 62, 66, 67, 76, 78, 79, 82, 89, 89, 93, "…", 230, 233, 236, 240, 242, 242]}, "(0, 0, ζ)": {"ζ = 0": [0, 0, 0, 58, 58, 59, 74, 74, 75, 85, 86, 86, 88, 88, 88, 92, 94, 94, 98, 98, 98, 102, 102, 105, "…", 229, 232, 234, 234, 238, 238, 252], "ζ = 3/4*": [41, 41, 61, 61, 68, 69, 69, 69, 74, 77, 77, 79, 81, 85, 85, 95, 95, 96, 100, 100, 102, 105, 105, "…", 228, 233, 234, 234, 238, 238, 248], "ζ = 3/2": [63, 63, 63, 63, 71, 71, 71, 72, 72, 73, 80, 81, 84, 84, 85, 85, 94, 98, 98, 103, 103, 103, 108, 109, "…", 228, 232, 232, 234, 239, 239, 243]}}, "density_of_states": {"bin_width_cm-1": 20, "percent_of_modes": [0, 1, 3, 7, 9, 12, 5, 14, 10, 6, 19, 12, 2]}, "mean_frequency_cm-1": 155, "mean_frequency_by_element_cm-1": {"Sn": 146, "Ir": 144, "Se": 173}, "debye_temperature_of_the_mean_frequency_K": 298, "widest_gap_cm-1": 7, "branch_groups": [{"branches": 36, "range_cm-1": [0, 132], "kinetic_energy_percent": {"Sn": 52, "Ir": 31, "Se": 17}}, {"branches": 24, "range_cm-1": [139, 182], "kinetic_energy_percent": {"Se": 50, "Ir": 28, "Sn": 23}}, {"branches": 36, "range_cm-1": [189, 252], "kinetic_energy_percent": {"Se": 50, "Sn": 33, "Ir": 17}}], "zero_point_energy_meV_per_atom": 28.9, "vibrational_free_energy_meV_per_atom": {"50 K": 28, "100 K": 24, "200 K": 5, "298 K": -26, "600 K": -165, "1000 K": -407}, "vibrational_entropy_J_per_K_mol_atoms": {"50 K": 3.5, "100 K": 11.8, "200 K": 25.6, "298 K": 34.8, "600 K": 51.7, "1000 K": 64.4}, "isochoric_heat_capacity_J_per_K_mol_atoms": {"50 K": 7.5, "100 K": 16.6, "200 K": 22.3, "298 K": 23.7, "600 K": 24.6, "1000 K": 24.8}, "isochoric_specific_heat_at_298_K_J_per_g_K": 0.194, "mean_on_site_force_constant_N_per_m": {"Sn": 175, "Ir": 269, "Se": 148}, "rms_displacement_along_one_axis_at_298_K_Å": {"Sn": 0.076, "Ir": 0.06, "Se": 0.071}, "rms_displacement_along_one_axis_at_0_K_Å": {"Sn": 0.035, "Ir": 0.027, "Se": 0.037}, "rms_displacement_by_axis_at_298_K_Å": {"Sn": {"c": 0.076, "perpendicular to c": 0.076}, "Ir": {"c": 0.059, "perpendicular to c": 0.061}, "Se": {"c": 0.071, "perpendicular to c": 0.071}}}, "ground_state": {"method": "r²SCAN", "program": "dft", "energy_above_hull_meV_per_atom": 0, "magnetic_order": "none"}, "notes_on_the_results": {"notes": ["The zone's boundary is listed only where a wave doubles the cell. The softest mode there has 39% of its kinetic energy on Ir, 39% on Sn and 23% on Se, and moves the atoms mostly perpendicular to c.", "The remaining notes are on the crystal's structure and ground state.", "At its size, the gap in r²SCAN is typically 20 to 40% too narrow, by our tests, and can be under half the real one."]}, "run_times": {"this_property": ["r²SCAN single point, 145 runs: from 43 s (32 atoms, 72 k-points) to 9.7 min (64 atoms, 36 k-points) on 16 vCPUs, summing to 8.2 h.", "r²SCAN DFPT permittivity and Born charges with their ground state (32 atoms, 54 k-points, further k-points of its own for the field's response): 6.9 min on 16 vCPUs (Intel Xeon).", "phonopy, phonon spectrum and thermal properties from given force constants (32 atoms): 6 s on 4 vCPUs (AMD EPYC).", "phonopy, phonon density of states from given force constants (32 atoms): 3 s on 4 vCPUs (AMD EPYC).", "phonopy, phonon dispersion from given force constants (32 atoms): 2 s on 4 vCPUs (AMD EPYC).", "Together these used 132 vCPU-hours."]}}